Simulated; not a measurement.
{"formula": "YCoF7", "space_group": "P2_1/c", "property": "altermagnetism and spin splitting", "method": {"name": "r²SCAN+U (U = 2.3 eV on Co)", "program": "dft", "known_error": "Its classing of a given order agreed with a second analysis for all 137 antiferromagnets in our tests, so it is as sure as the calculated order and structure."}, "notes": ["These values belong to the calculated collinear order, which may well not be the real one, and another order would have others.", "The remaining notes are on the crystal's structure and ground state.", "In our tests on five chlorides and bromides, the gap in r²SCAN with a U was up to 1.5 eV too narrow. We have tested no fluoride, whose gap may be several eV too narrow.", "r²SCAN+U can choose the wrong magnetic order, or give one to a crystal that really has none."], "caution": "The crystal's structure or ground state is in some doubt; see the notes after the results.", "values": {"is_altermagnet": false, "largest_spin_moment_within_a_sphere_μB": 0.87, "best_other_order_less_best_altermagnet_meV_per_magnetic_atom": -0.6}, "structure": {"cell": {"a": 8.579, "b": 5.24, "c": 11.527, "beta": 117.95}, "sites": [["Y", "4e", 0.1903, 0.2364, 0.2641], ["Co", "4e", 0.2743, 0.7407, 0.0429], ["F", "4e", 0.0347, 0.6096, 0.7249], ["F", "4e", 0.041, 0.7402, 0.955], ["F", "4e", 0.2612, 0.5615, 0.1709], ["F", "4e", 0.2718, 0.0262, 0.1263], ["F", "4e", 0.2818, 0.0492, 0.4634], ["F", "4e", 0.2941, 0.5782, 0.4199], ["F", "4e", 0.4914, 0.2263, 0.3633]], "relaxed_in": "r²SCAN+U (U = 2.3 eV on Co)", "starting_structure": "a guess, made by putting other elements into another crystal's structure, and relaxing or resizing it with learned potentials"}, "ground_state": {"method": "r²SCAN+U", "program": "dft", "energy_above_hull_meV_per_atom": 0, "magnetic_order": "antiferromagnetic", "kind_of_order_is_decided_in_this_method": false}, "notes_on_the_results": {"notes": ["In the calculated order, spins are opposed in all of the Co–Co pairs at 5.01 Å and in all at 5.09 Å. The real crystal's pattern can be another.", "It isn't an altermagnet, since an inversion takes one spin's atoms to the other's, which makes the two spins' bands the same at every k-point. Of the orders that were searched, the best altermagnet lies 0.6 meV per Co higher. That compares the best order of each sort on the structure and k-points of the search's rougher runs, and so leaves out what each gains by relaxing.", "The remaining notes are on the crystal's structure and ground state.", "The magnetic order is undecided, since the lowest states are too close to rank with confidence.", "The gap depends on the order: in r²SCAN+U and on the same k-points, another state, with a net moment of 0.5 μB per formula unit, has a gap that is 0.10 eV narrower."]}}